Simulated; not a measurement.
{"formula": "CaCuScTe3", "space_group": "P2_1/m", "property": "orbital make-up of the electronic states", "method": {"name": "r²SCAN+rVV10, with Löwdin's projections of the states", "program": "our DFT code", "known_error": "In our tests on 61 crystals, our DFT code and VASP agreed within 0.05 eV on a centre and 1 point on a share nine times in ten, but another choice of orbitals often changes a share by 10 to 60% of itself, and typically moves a centre by 0.1 eV, or by 0.3 for an early metal's d and 0.7 for a metal's p."}, "notes": ["Our DFT code projects the states on free atoms' orbitals, made orthogonal by Löwdin's method, and our own script averages over energy, so counts and shares are approximate.", "A shell's centre is the mean energy of the middle 80% of its filled states, over all its element's atoms, and its marks are the means around their 10% and 90% points. Its count includes its share of the bonds, so a formally empty shell has one too.", "Energies are from the valence-band top, and states are counted down to −12 eV, or −17 for Sc 3d, Te 5s and Te 5p. A shell may have gaps between its marks, so its centre is a mean and needn't be a level. Weight in a distant band can pull a mark far out, and the centre too.", "The shares of the highest filled and the lowest empty state are means over any states that are degenerate with them. Those within 0.3 eV can differ, since a flatter band nearby can outweigh that state.", "The rest of the states lies in shells that aren't named, such as most elements' outer s, or in no orbital, as between the atoms. Most metals' empty p shells aren't projected on, so their neighbours' counts and shares take in part of that weight.", "The empty d shell of Ca is projected on for the shares, and not for the counts.", "The d shells of Ca and Sc are wide enough to take in part of the neighbours' states, so their weight in the filled states can be too high.", "These states are calculated without spin–orbit coupling, which would split Te 5p.", "The remaining notes are on the crystal's structure and ground state.", "r²SCAN+rVV10 puts Cu's and Ag's filled d levels too high, so such a compound's gap is typically 0.6 to 1.1 eV too narrow, and can close.", "With spin–orbit coupling a gap in r²SCAN+rVV10 is usually too narrow, so it needn't be nearer the real one than the gap without."], "structure": {"cell": {"a": 8.273, "b": 4.133, "c": 9.711, "beta": 103.53}, "sites": [["Ca", "2e", 0.2006, 0.25, 0.2726], ["Cu", "2e", 0.0729, 0.25, 0.5797], ["Sc", "2e", 0.6774, 0.25, 0.1672], ["Te", "2e", 0.0851, 0.25, 0.8542], ["Te", "2e", 0.5767, 0.25, 0.851], ["Te", "2e", 0.7453, 0.25, 0.4716]], "relaxed_in": "r²SCAN+rVV10", "starting_structure": "a calculated one from the Alexandria database"}, "values": {"filled_shells": {"Cu 3d": {"electrons_per_atom": 9.8, "centre_eV": -2.59, "lower_mark_eV": -3.8, "upper_mark_eV": -1.4}, "Sc 3d": {"electrons_per_atom": 1.7, "centre_eV": -2.74, "lower_mark_eV": null, "upper_mark_eV": -1.3}, "Te 5s": {"electrons_per_atom": 1.8, "centre_eV": -11.37, "lower_mark_eV": -12.0, "upper_mark_eV": -9.5}, "Te 5p": {"electrons_per_atom": 4.9, "centre_eV": -2.93, "lower_mark_eV": -4.7, "upper_mark_eV": -1.1}}, "shares_within_0.3_eV_of_the_valence_band_top_percent": {"Te 5p": 63, "Cu 3d": 25, "Sc 3d": 6, "Ca 3d": 5, "the rest": 2}, "shares_within_0.3_eV_of_the_conduction_band_bottom_percent": {"Sc 3d": 71, "Ca 3d": 14, "Te 5p": 6, "Cu 3d": 1, "the rest": 7}, "shares_of_the_highest_filled_state_percent": {"Te 5p": 69, "Cu 3d": 23, "Sc 3d": 4, "Ca 3d": 2, "the rest": 1}, "shares_of_the_lowest_empty_state_percent": {"Sc 3d": 69, "Ca 3d": 18, "Te 5p": 4, "Cu 3d": 1, "the rest": 8}}, "ground_state": {"method": "r²SCAN+rVV10", "program": "our DFT code", "energy_above_hull_meV_per_atom": 10, "magnetic_order": "none"}, "notes_on_the_results": {"notes": ["Part of Sc 3d lies far down, among the s bands, which pull its lower mark down to −7.4 eV, so that isn't given as a value."]}, "run_times": {"this_property": ["Our DFT code, r²SCAN+rVV10 single point with density of states, 2 runs (12 atoms, 84 k-points, 588-point k-mesh for the density of states): 38 to 41 s each on 16 vCPUs (AMD EPYC).", "Of these, the runs added for the analysis of the shells (methods run: r²SCAN+rVV10) used 10 vCPU-minutes.", "Of these, the runs added for the analysis of the band edges (methods run: r²SCAN+rVV10) used 11 vCPU-minutes.", "A calculation may also rest on runs that weren't added for it."]}}